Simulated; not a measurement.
{"formula": "Ba4Nb2TeO12", "space_group": "R3m", "property": "point defect", "of": {"defect": "Sb on Te's site"}, "method": {"name": "r²SCAN supercell at one k-point, searched from several starting structures in PBEsol, relaxed in VASP, given its energies by single points in our DFT code, corrected for its size, and set against HSE06's band edges", "program": "VASP 6.6.1 for the supercells' structures, with our DFT code for their energies, our DFT code for the band edges and the permittivity, and pydefect 0.10.1 for the correction", "known_error": "Twenty-four acceptors' levels were 0.26 eV from measured ones on average, and mostly too deep, and localised holes were up to 0.8 eV too deep; formation energies were 0.5 eV off for Schottky and Frenkel pairs, nearly all in halides, and a like calculation of neutral oxygen vacancies was 0.8 eV off. All those tests but the oxygen vacancies' had VASP's energies for the supercells, and not our DFT code's. The cells weren't relaxed again in our DFT code, which would usually change the energies only slightly. A capture's relaxation and emission peak are more sensitive to that."}, "notes": ["Charges from +1 to −1 were calculated, in a supercell of 57 atoms whose images lie 10.0 Å apart. There, at one mean-value k-point, away from Γ, VASP relaxed eleven defect structures with PBEsol, and then, with r²SCAN, the best at each charge that the defect held. A relaxation stops, often at its first step in the second functional, once it is predicted to gain under 4 meV more in the first or 8 meV in the second, and that gain is counted. One that runs out of steps may have up to 50 meV left. The size correction (after Kumagai and Oba) uses a static permittivity of 17 to 35 by axis.", "This Sb has no valence electron left to give once the defect's charge is −1, so at +1 the further holes are on the host's atoms. Only the nearest neighbours are listed, so longer bonds may be left out. In such a compound of Nb, HSE06's gap may be too wide as well as too narrow, and the levels' depths err with it. The edges' error also passes into the formation energies of charged states, and of those with a shallow or localised carrier.", "The remaining notes are on the crystal's structure and ground state.", "In a wide-gap oxide of Ti, V, Nb, Ta, Mo or W, the gap in r²SCAN is typically 0 to 15% below the measured edge of absorption, by our tests."], "caution": "Some of these results are doubtful; see the notes after them.", "values": {"host_band_gap_eV": 4.43, "stable_charges": null, "transition_levels": [{"charges": "+1/0", "above_valence_band_eV": null, "below_conduction_band_eV": null}, {"charges": "0/-1", "above_valence_band_eV": null, "below_conduction_band_eV": null}], "formation_energy_with_fermi_level_at_valence_band_top_eV": {"+1": null, "0": 1.65, "-1": 2.81}, "formation_energy_with_fermi_level_in_mid_gap_eV": 0.6, "growth_for_these_energies": {"favours_the_defect": "most", "chemical_potentials_from_elements_at_0_K_eV": {"Sb": -3.3, "Te": -1.93}, "in_equilibrium_with": ["O₂ gas at 1000 K and 1 bar", "solid Ba₃Te₂O₉ from the Materials Project", "solid BaSb₂O₆ from the Materials Project", "solid Ba₃TeO₆ (structure by analogy)"]}, "unpaired_electrons": {"+1": null, "0": 1, "-1": 0}, "capture_of_a_carrier": {"charge_before": 0, "captures": "electron", "zero_phonon_line_eV": 3.27, "relaxation_energy_eV": 1.12, "mean_phonon_energy_meV": 48, "huang_rhys_factor": 23.3, "classical_barrier_to_nonradiative_capture_eV": 1.02, "emission_peak_if_radiative_eV": 2.14, "emission_width_at_300_K_eV": 0.64}}, "structure": {"cell": {"a": 5.793, "c": 28.393}, "sites": [["Ba", "3a", 0, 0, 0], ["Ba", "3a", 0, 0, 0.1478], ["Ba", "3a", 0, 0, 0.4228], ["Ba", "3a", 0, 0, 0.576], ["Nb", "3a", 0, 0, 0.2854], ["Nb", "3a", 0, 0, 0.8642], ["Te", "3a", 0, 0, 0.7063], ["O", "9b", 0.161, 0.839, 0.7402], ["O", "9b", 0.1695, 0.8305, 0.5023], ["O", "9b", 0.1711, 0.8289, 0.9172], ["O", "9b", 0.1721, 0.8279, 0.3299]], "relaxed_in": "r²SCAN", "starting_structure": "a guess, made by putting other elements into another crystal's structure, and relaxing or resizing it with learned potentials"}, "ground_state": {"method": "r²SCAN", "program": "our DFT code", "energy_above_hull_meV_per_atom": 1, "magnetic_order": "none"}, "notes_on_the_results": {"notes": ["Aligned by the mean electrostatic potential, HSE06's valence-band top lies 0.80 eV below r²SCAN's, and its conduction-band bottom 0.33 eV above r²SCAN's, whose gap is 3.31 eV with the supercell's settings. These values leave out spin–orbit coupling, which narrows the ground state's gap by 0.02 eV. Unless it is said below, a deep level stays put while those edges move, so its depth changes by that edge's shift.", "The formation energies and levels are from single points in our DFT code with r²SCAN, at the same k-point, on the structures that VASP relaxed: the perfect cell's and the defect's at charges of +1, 0 and −1, and also as the trapped hole distorts it. The elements' energies are our DFT code's too, as the chemical potentials are. The structures, the spins, the orbitals that decide which states count and the relaxation that follows a capture are VASP's. So are r²SCAN's own gap and band edges above, and the energy by which the perfect crystal traps a carrier, which therefore compares only roughly with the energies here.", "The level (+1/0) isn't settled, since if the localised hole comes out too deep, it comes out too near the valence band. At the level (0/−1) the hole is localised on a single O (one with 4 Ba and 1 Sb neighbours). Its energy is taken from the orbital that it empties, in the distorted cell with that orbital filled, since r²SCAN would spread it out, and moves with the valence-band top from r²SCAN to HSE06.", "At a charge of −1, it has 6 O at 1.92 to 2.11 Å, where Te had 6 O at 1.88 to 2.03 Å. At a charge of +1, it has 6 O at 1.89 to 2.03 Å, where Te had 6 O at 1.88 to 2.03 Å, and 2 O atoms have moved 0.7 Å off their sites, and two O have formed a bond of 1.54 Å. At a charge of 0 the defect has the localised hole. 65% of its orbital is on one O, with 22% on another O nearby. The first O's bond to Sb, of 1.92 Å, lengthens by 0.07 Å, and its 4 bonds to Ba, of 2.66 to 2.90 Å, lengthen by between 0.02 and 0.21 Å.", "These energies put the crystal 1 meV per atom above its competing phases of other formulas, which is within the functional's error, so it is taken as level with them, which narrows the chemical potentials' range or fixes them.", "At a charge of 0 the defect can capture an electron from the conduction-band bottom, which frees 3.27 eV. The atoms then move, by 2.7 amu^½ Å in mass-weighted distance, and give 1.12 eV to phonons, so the emission peaks at 2.14 eV. Of that relaxation, 0.42 eV is the correction for the cell's size, mostly for the ions' polarisation beyond it. The motion and its forces are only those within the cell. By the forces that set off that motion, the phonons' mean energy is 48 meV, and so the Huang–Rhys factor is 23. That makes the band 0.55 eV wide at half its height in the cold, and 0.64 eV at 300 K. The two states' parabolas cross 1.0 eV up, which is the classical barrier to capture without light. Any error in HSE06's gap passes into these energies. Stiff modes rule the phonons' mean energy, so the Huang–Rhys factor is a lower bound. The electron is taken from its band's edge, though by this method it first traps itself in this crystal, by 1.24 eV, which would lower the zero-phonon line by as much. In our tests in GaN, this method's emission peaks were 0.15 to 0.9 eV too low.", "By this method a hole also traps itself in the perfect crystal, by 0.74 eV, so no more than the rest of its depth binds it to the defect.", "O₂ is taken as no richer than at 1000 K and 1 bar, and all else is at 0 K. With the Fermi level less than 1.62 eV below the conduction-band bottom its energy is below zero, so it would form until it had pushed the Fermi level back.", "With two or more holes, this defect may have a lower structure than the search found, since two O atoms can then bond, and not every pair was tried. So the values that this is likeliest to change aren't given, and the others are for the structures that were found."]}, "run_times": {"this_property": ["Our DFT code, r²SCAN single point (19 atoms, 32 k-points): 12 s on 4 vCPUs (AMD EPYC).", "Our DFT code, HSE06 single point with band energies (19 atoms, 25 k-points, bands at 3 k-points): 44 s on 16 vCPUs (AMD EPYC).", "Our DFT code, r²SCAN single point with band energies (19 atoms, 64 k-points, bands at 4 k-points): 14 s on 4 vCPUs (AMD EPYC).", "Our DFT code, r²SCAN DFPT Γ-point phonons, permittivity and Born charges with their ground state (19 atoms, 32 k-points, further k-points of its own for the field's response): 43 s on 16 vCPUs (AMD EPYC).", "pydefect, finite-size charge corrections, 16 runs: 2 to 3 s each on 4 vCPUs, summing to 34 s.", "Our DFT code, r²SCAN single point, 5 runs (57 atoms, 1 k-point): from 25 s to 84 s (spin-polarised) on 4 vCPUs (Intel Xeon), summing to 4.2 min.", "Our DFT code, r²SCAN single point with band energies (19 atoms, 64 k-points, bands at 13 k-points): 47 s on 4 vCPUs (Intel Xeon).", "Its runs, timed or not, include those on the perfect crystal, and any on an element, but not those behind its hull of competing phases."]}}